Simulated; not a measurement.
{"formula": "CuSnSbS4", "space_group": "Imma", "property": "Mössbauer parameters", "of": {"nucleus": "121Sb"}, "method": {"name": "r²SCAN", "program": "dft", "known_error": "In our tests its isomer shifts missed 16 measured ones by 0.5 mm/s on average, and its quadrupole couplings missed 83 measured ones of various elements, three of them Sb's, by 10% in the median."}, "notes": ["The parameters are for atoms at rest. Velocities are for the γ ray of 37.13 keV. The coupling is eQVzz, for the ground level's tabulated quadrupole moment Q of −543 mb (Stone, IAEA, INDC(NDS)-0833, 2021).", "The isomer shift is against InSb, from the density at the nucleus by a straight line that is fitted to the measured shifts of 16 sites. In our tests that line put InSb itself at +0.47 mm/s, and not at zero. How well it ranks similar crystals hasn't been tested.", "Spin–orbit coupling is left out, which can move the gradients at and beside Sn and Sb. In our tests it moved some heavy elements' by next to nothing, and Bi's in Bi₂Se₃ by over half.", "The remaining notes are on the crystal's structure and ground state.", "r²SCAN puts Cu's and Ag's filled d levels too high, so such a compound's gap is typically 0.6 to 1.1 eV too narrow, and can close."], "structure": {"cell": {"a": 7.512, "b": 7.683, "c": 10.589}, "sites": [["Cu", "4e", 0, 0.25, 0.6316], ["Sn", "4a", 0, 0, 0], ["Sb", "4c", 0.25, 0.25, 0.25], ["S", "8h", 0, 0.0059, 0.7557], ["S", "8i", 0.2415, 0.25, 0.9916]], "relaxed_in": "r²SCAN", "starting_structure": "a calculated one from the Alexandria database"}, "values": {"sites": {"Sb": {"isomer_shift_mm_per_s": -8.8, "quadrupole_coupling_mm_per_s": 1.28, "Vzz_1e21_V_per_m2": -2.91, "asymmetry": 0.31, "Vzz_axis": "at 50° to its shortest bond (to S)"}}}, "ground_state": {"method": "r²SCAN", "program": "dft", "energy_above_hull_meV_per_atom": 64, "magnetic_order": "none"}, "notes_on_the_results": {"notes": ["By Löwdin's projections, Sb's valence shell holds 1.94 s and 2.29 p electrons, of which the p orbital along the axis of Vzz holds 0.78 electrons, and the two across it 0.75 each on average. These counts move charge from anions to cations, so they compare only between sites with like neighbours, and to about 0.03 electron. In our tests an imbalance of under 0.2 electron followed the gradient poorly. In a few test crystals an s electron was worth about −19 mm/s of shift, and a p electron +1."]}, "run_times": {"this_property": ["r²SCAN single point with electric field gradients, 2 runs (14 atoms): 11 s (300 k-points) and 15 s (600 k-points) on 16 vCPUs (AMD EPYC).", "r²SCAN single point (14 atoms, 300 k-points): 13 s on 16 vCPUs (AMD EPYC).", "Together these used 10 vCPU-minutes."]}}